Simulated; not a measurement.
{"property": "formation energy and charge levels of a defect in a 2D semiconductor or insulator", "host": "monolayer WS₂ (2H)", "formula": "WS2", "defect": "an interstitial of Ti inside the layer", "symbol": "Ti_i", "series": ["Interstitials in monolayer WS₂, with what is put in changing", "Monolayers with Ti as an interstitial, with the host changing", "Ti_i in monolayer WS₂, with the biaxial strain changing"], "method": "Plane-wave PAW DFT in our DFT code, on a free-standing monolayer that repeats only in its plane, with no symmetry and no vibrations. r²SCAN+rVV10 made 90 rough relaxations in a cell of 48 sites at one k-point, from different sites, remade bonds, random moves and net spins, and from the lowest neutral shapes among 120 relaxations in the learned potential PET-MAD and in another. r²SCAN+rVV10 relaxed the lowest few at each charge in the main cell of 108 sites at Γ, and HSE06, which has no dispersion here, relaxed the lowest few of those, and each charge's shape at the next. r²SCAN+rVV10 also tried HSE06's lowest. rev-vdW-DF2 relaxed only r²SCAN+rVV10's lowest, or failing that HSE06's. Each of these three functionals has its own lattice, which is held. Forces were brought under 0.025 eV/Å. The charges from −2 to +2 were tried. The screened hybrid is a single point on HSE06's structure. It is r²SCAN with a share of exact exchange that follows the sheet's calculated screening, from 7% at short range to 100% at long range. Spin–orbit coupling is only in the values that name it, which are single points with any moment along the normal. Each listed charge's lowest state in the main cell was tested by our DFT code's search for lower electronic states. A charged cell is corrected to a lone defect by our own form of the dielectric-slab correction (after Komsa and others, Phys. Rev. X 4, 031044), with r²SCAN+rVV10's static polarisabilities and the far atoms' potentials.", "lab_check_and_known_error": "This kind missed its lab check for levels, sites and ionisation energies, and passed it for the type of doping. The levels were measured by tunnelling in Mo and W dichalcogenides on substrates, while these sheets are free, and are themselves uncertain by 0.1 to 0.35 eV. With spin–orbit shifts added, HSE06's one-electron levels missed 21 measured depths by 0.30 eV on average (14% of the gap, against a mark of 10%), mostly by being shallower, and ordered 87% of clearly different pairs rightly. Its charge transition levels missed 12 by 0.29 eV (15%), the screened hybrid's by 0.27 (14%), and both ordered only 55% rightly. HSE06 had the measured type of doping in 24 of 26 cases, and the site, shape or spin in 10 of 14, some of them measured on thicker crystals, and two hosts' ionisation energies missed by 3% on average. Before doubtful measurements were set aside those were 25 of 29, 10 of 15 and, for three hosts, 6%. No formation energy was checked against a measurement. In r²SCAN+rVV10, and mostly in Mo and W dichalcogenides, a cell about twice as large moved formation energies and levels by 0.02 eV on average (under 1% of the mean energy or gap), though a shallow carrier's can move by 0.2. In that functional VASP repeated 49 formation energies to 0.02 eV on average (0.7% of their mean size), and 99 levels to under 0.01 eV (0.3% of the gap). In 59 cases from across this kind, a search with three times the starts found an HSE06 state that was over 0.1 eV lower (4% of a typical gap) at 10 of 195 charges, by up to 0.85 eV, though at none in a Mo or W dichalcogenide.", "definitions": "A defect counts as named while its guests stay near their sites and no other atom leaves its own by most of a bond. Other defects of the same atoms, such as swaps, weren't searched in full. Charge transition levels are thermodynamic, between the lowest shapes and spins found at each charge, and include the weakly screened energy of charging a sheet in vacuum. Of the band gaps, only the screened hybrid's and G₀W₀'s have that energy too, so a level just beyond another method's edge (a negative depth) can be inside a free sheet's gap. The screened hybrid's depths can be a few tenths of an eV too large, as its gap is mostly wider than G₀W₀'s and lacks spin–orbit coupling. A substrate or a dielectric would narrow the gap, and make donors and acceptors shallower. A carrier spreads over the cell if its mean weight on the outer half of the atoms is over 60% of that on all. A charge that is only such a carrier isn't counted, and a method that doesn't hold a charge has no value for its levels. A defect that is positive at mid-gap acts as a donor, and one that is negative as an acceptor, while a neutral one may still be a deep trap. There two charges are given where a level lies within 0.1 eV, and a neutral defect's spread carrier counts as given up. The screening length is 2π times the in-plane polarisability. One-electron levels are Kohn–Sham eigenvalues above that method's valence band, aligned by the far atoms with no charge correction. They're among the ten bands on either side of the last filled one, less those that spread over the cell. Without spin or spin–orbit coupling each holds two electrons. HSE06's solid reservoirs have r²SCAN+rVV10's cells, which are scaled to its own minimum unless they hold layers, chains or molecules. In a limit that is rich in one of the host's elements, the monolayer sets the other's, and no further compound is considered. A method in which the monolayer is unstable against its elements has no such limits. Heights count from the bent sheet, and nearest atoms are in Å from the defect's middle, with z along the normal. Moments are Hirshfeld's. A small v is a vacancy.", "notes": ["In HSE06 and r²SCAN+rVV10 neutral Ti_i is metastable, since the same atoms are lower as another defect, which is described at the end. No barrier between them was calculated, and no other neutral value is of that form.", "In HSE06 the level to the charge +2 lies well inside the valence band, and isn't listed."], "host_values": {"lattice_constants_Å": {"HSE06": [3.159], "r²SCAN+rVV10": [3.17], "rev-vdW-DF2": [3.173]}, "bonds_in_HSE06_Å": {"W–S": [2.4]}, "band_gap_eV": {"HSE06": 2.36, "screened hybrid": 2.93, "r²SCAN+rVV10": 1.97, "rev-vdW-DF2": 1.86, "r²SCAN+rVV10 with spin–orbit coupling": 1.71, "G₀W₀ from r²SCAN, on HSE06's structure": 2.7}, "valence_band_from_the_vacuum_eV": {"HSE06": -6.11, "screened hybrid": -6.43, "r²SCAN+rVV10": -5.95, "rev-vdW-DF2": -5.93, "r²SCAN+rVV10 with spin–orbit coupling": -5.72}, "static_screening_length_in_r²SCAN+rVV10_Å": 37.7, "formation_energy_eV_per_formula_unit": {"HSE06": -2.74, "r²SCAN+rVV10": -2.55, "rev-vdW-DF2": -2.49}}, "formation_energy_when_neutral_eV": {"caution": "Some of these results are doubtful; see the notes after them.", "from hcp Ti": {"HSE06": 4.26, "r²SCAN+rVV10": 4.23, "rev-vdW-DF2": 4.24}, "notes_on_the_results": {"caution": ["At the charge 0 the same atoms were 2.1 eV lower as another defect, in HSE06, which isn't counted."]}}, "energy_released_as_the_free_neutral_atom_joins_the_sheet_eV": {"HSE06": -0.17, "r²SCAN+rVV10": 0.65, "rev-vdW-DF2": 1.17}, "charge_with_the_Fermi_level_at_mid_gap": {"HSE06": "0", "screened hybrid": "0", "r²SCAN+rVV10": "0", "rev-vdW-DF2": "0"}, "charges_stable_within_the_gap": {"HSE06": [1, 0, -1], "screened hybrid": [1, 0, -1]}, "charge_transition_levels": [{"transition": "(+1/0)", "caution": "Some of these results are doubtful; see the notes after them.", "from_the_vacuum_eV": {"HSE06": -5.76, "screened hybrid": -5.76, "r²SCAN+rVV10": -5.72, "rev-vdW-DF2": -5.81, "r²SCAN+rVV10 with spin–orbit coupling": -5.71}, "above_the_valence_band_eV": {"HSE06": 0.35, "screened hybrid": 0.67, "r²SCAN+rVV10": 0.23, "rev-vdW-DF2": 0.12, "r²SCAN+rVV10 with spin–orbit coupling": 0.01}, "below_the_conduction_band_eV": {"HSE06": 2.01, "screened hybrid": 2.25, "r²SCAN+rVV10": 1.74, "rev-vdW-DF2": 1.74, "r²SCAN+rVV10 with spin–orbit coupling": 1.7}, "notes_on_the_results": {"caution": ["At the charge +1 the same atoms were 2.3 eV lower as another defect, in HSE06, which isn't counted. At the charge 0 the same atoms were 2.1 eV lower as another defect, in HSE06, which isn't counted."]}}, {"transition": "(0/-1)", "caution": "Some of these results are doubtful; see the notes after them.", "from_the_vacuum_eV": {"HSE06": -4.37, "screened hybrid": -4.4, "r²SCAN+rVV10": -4.43, "rev-vdW-DF2": -4.59, "r²SCAN+rVV10 with spin–orbit coupling": -4.42}, "above_the_valence_band_eV": {"HSE06": 1.75, "screened hybrid": 2.03, "r²SCAN+rVV10": 1.52, "rev-vdW-DF2": 1.34, "r²SCAN+rVV10 with spin–orbit coupling": 1.31}, "below_the_conduction_band_eV": {"HSE06": 0.62, "screened hybrid": 0.9, "r²SCAN+rVV10": 0.45, "rev-vdW-DF2": 0.52, "r²SCAN+rVV10 with spin–orbit coupling": 0.41}, "notes_on_the_results": {"caution": ["At the charge 0 the same atoms were 2.1 eV lower as another defect, in HSE06, which isn't counted. At the charge -1 the same atoms were 1.9 eV lower as another defect, in r²SCAN+rVV10's rough search, which isn't counted."]}}, {"transition": "(-1/-2)", "caution": "Some of these results are doubtful; see the notes after them.", "from_the_vacuum_eV": {"HSE06": -3.34, "screened hybrid": -3.38, "r²SCAN+rVV10": -3.43, "rev-vdW-DF2": -3.58, "r²SCAN+rVV10 with spin–orbit coupling": -3.43}, "above_the_valence_band_eV": {"HSE06": 2.78, "screened hybrid": 3.05, "r²SCAN+rVV10": 2.52, "rev-vdW-DF2": 2.35, "r²SCAN+rVV10 with spin–orbit coupling": 2.3}, "below_the_conduction_band_eV": {"HSE06": -0.42, "screened hybrid": -0.12, "r²SCAN+rVV10": -0.55, "rev-vdW-DF2": -0.48, "r²SCAN+rVV10 with spin–orbit coupling": -0.58}, "notes_on_the_results": {"caution": ["At the charge -1 the same atoms were 1.9 eV lower as another defect, in r²SCAN+rVV10's rough search, which isn't counted."]}}], "agreement_of_the_methods": "HSE06, r²SCAN+rVV10 and rev-vdW-DF2 agree on the sign of the formation energy from the elements, and span 0.03 eV, or 1% of the largest. HSE06, screened hybrid, r²SCAN+rVV10 and rev-vdW-DF2 agree on its charge at mid-gap. From the vacuum, the 4 functionals' (+1/0) levels span 0.09 eV, or 4% of HSE06's gap. From the vacuum, the 4 functionals' (0/-1) levels span 0.22 eV, or 9% of HSE06's gap. From the vacuum, the 4 functionals' (-1/-2) levels span 0.24 eV, or 10% of HSE06's gap.", "states": [{"charge": 1, "method": "HSE06", "net_spin_μB": 3, "structure": "One W lies 1.12 Å along the normal from a site of W, with 3 S at 2.26 Å, 1 Ti at 2.41 Å and 6 W at 3.40 Å. From it, that site's other neighbours are 3 S at 3.63 Å. One Ti lies 1.29 Å along the normal from a site of W, with 3 S at 2.26 Å and 7 W at 2.41 and 3.47 (×6) Å.", "largest_moments_μB": ["W 1.13", "W 0.19", "W 0.19", "W 0.19", "W 0.19", "W 0.19", "W 0.19"], "Bader_charges_e": ["W +0.86", "Ti +1.54"], "one_electron_levels_in_the_gap_eV": {"HSE06": ["0.21: up, filled, 58% on W, 39% on S", "0.24 (×2): up, filled, 68% on W, 29% on S", "2.33 (×2): up, empty, 40% on W, 30% on S, 30% on Ti", "0.91: down, empty, 57% on W, 39% on S, 5% on Ti", "1.48 (×2): down, empty, 56% on W, 27% on S, 17% on Ti"], "r²SCAN+rVV10 with spin–orbit coupling": ["0.02: filled", "0.06: filled", "0.20: filled", "0.41: empty", "0.78: empty", "0.83: empty", "1.56: empty", "1.59: empty"]}, "charge_correction_eV": 0.82, "nearest_atoms": ["W 0.00 0.00 -1.10", "Ti 0.00 0.00 1.31", "S 0.00 2.17 -1.72", "S 1.88 -1.09 -1.72", "S -1.88 -1.08 -1.72", "S 0.00 2.21 1.78", "S 1.91 -1.11 1.78", "S -1.91 -1.10 1.78", "W -1.59 2.80 0.02", "W 1.63 -2.77 0.02", "W -3.22 -0.03 0.02", "W -1.63 -2.77 0.02", "W 3.21 -0.03 0.02", "W 1.58 2.80 0.02", "S 3.17 1.83 1.55", "S -3.17 1.83 1.55", "S 0.00 -3.66 1.55", "S 3.17 1.83 -1.53", "S -3.17 1.83 -1.53", "S 0.00 -3.66 -1.53"]}, {"charge": 0, "method": "HSE06", "net_spin_μB": 2, "structure": "One Ti lies 1.43 Å from the sheet's middle plane, in line with a site of W along the normal, with 3 S at 2.26 Å and 7 W at 2.38 and 3.47 (×6) Å. Of the host's atoms, these have drawn apart: S–W from 2.40 to 3.60 Å (×3).", "largest_moments_μB": ["W 1.05", "Ti 0.10", "W 0.07", "W 0.07", "W 0.07", "W 0.07", "W 0.07"], "Bader_charges_e": ["Ti +1.54"], "one_electron_levels_in_the_gap_eV": {"HSE06": ["0.45: up, filled, 57% on W, 40% on S", "0.48 (×2): up, filled, 66% on W, 29% on S, 5% on Ti", "0.55: down, filled, 57% on W, 40% on S", "1.67 (×2): down, empty, 56% on W, 29% on S, 16% on Ti"], "r²SCAN+rVV10 with spin–orbit coupling": ["0.25: filled", "0.29: filled", "0.35: filled", "0.42: filled", "0.98: empty", "1.01: empty"]}, "nearest_atoms": ["Ti 0.00 0.00 1.37", "S 0.00 2.21 1.83", "S 1.92 -1.11 1.83", "S -1.92 -1.11 1.83", "W 0.00 0.00 -1.01", "W 3.20 -0.02 0.02", "W 1.58 2.78 0.02", "W -1.59 2.78 0.02", "W 1.61 -2.76 0.02", "W -3.20 -0.02 0.02", "W -1.61 -2.76 0.02", "S 3.17 1.83 1.56", "S -3.17 1.83 1.56", "S 0.00 -3.66 1.56"]}, {"charge": -1, "method": "HSE06", "net_spin_μB": 1, "structure": "One W lies 1.05 Å along the normal and 0.11 Å sideways from a site of W, with 3 S at 2.26 Å, 1 Ti at 2.31 Å and 6 W at 3.28 (×2), 3.40 (×2) and 3.44 (×2) Å. From it, that site's other neighbours are 3 S at 3.58 and 3.63 (×2) Å. One Ti lies 1.26 Å along the normal and 0.13 Å sideways from a site of W, with 3 S at 2.27 (×2) and 2.30 Å and 7 W at 2.31, 3.33 (×2), 3.46 (×2) and 3.52 (×2) Å.", "largest_moments_μB": ["W 0.55", "W 0.08", "W 0.08"], "Bader_charges_e": ["W +0.80", "Ti +1.48"], "one_electron_levels_in_the_gap_eV": {"HSE06": ["0.67: up, filled, 58% on W, 39% on S", "0.84: up, filled, 63% on W, 30% on S, 7% on Ti", "0.88: up, filled, 62% on W, 29% on S, 9% on Ti", "0.74: down, filled, 56% on W, 41% on S", "1.02: down, filled, 59% on W, 29% on S, 12% on Ti", "1.91: down, empty, 57% on W, 28% on S, 14% on Ti"], "r²SCAN+rVV10 with spin–orbit coupling": ["0.49: filled", "0.54: filled", "0.63: filled", "0.73: filled", "0.82: filled", "1.21: empty"]}, "charge_correction_eV": 0.78, "nearest_atoms": ["W -0.01 0.00 -1.03", "Ti 0.01 0.00 1.28", "S -0.13 2.13 -1.76", "S 1.78 -1.18 -1.76", "S -0.14 2.20 1.85", "S 1.84 -1.22 1.86", "S -1.89 -1.09 -1.71", "S -1.93 -1.11 1.78", "W -3.28 -0.05 0.02", "W -1.69 -2.81 0.02", "W 1.40 2.76 0.02", "W 3.09 -0.16 0.02", "W -1.70 2.74 0.03", "W 1.52 -2.85 0.03", "S 3.00 1.73 1.54", "S 3.01 1.74 -1.49"]}, {"charge": -2, "method": "HSE06", "net_spin_μB": 0, "structure": "One W lies 1.05 Å along the normal from a site of W, with 1 Ti at 2.25 Å, 3 S at 2.27 Å and 6 W at 3.37 Å. From it, that site's other neighbours are 3 S at 3.62 Å. One Ti lies 1.20 Å along the normal from a site of W, with 7 W at 2.25 and 3.42 (×6) Å and 3 S at 2.29 Å.", "Bader_charges_e": ["W +0.71", "Ti +1.42"], "one_electron_levels_in_the_gap_eV": {"HSE06": ["0.45: filled, 52% on W, 36% on Ti, 12% on S", "0.93: filled, 54% on W, 42% on S", "1.30 (×2): filled, 60% on W, 28% on S, 12% on Ti"], "r²SCAN+rVV10 with spin–orbit coupling": ["0.37 (×2): filled", "0.73 (×2): filled", "1.01 (×2): filled", "1.07 (×2): filled"]}, "charge_correction_eV": 3.19, "nearest_atoms": ["W 0.00 0.00 -1.03", "Ti 0.00 0.00 1.22", "S 0.00 2.15 -1.75", "S 1.86 -1.08 -1.75", "S -1.86 -1.08 -1.75", "S 0.00 2.21 1.83", "S 1.91 -1.11 1.83", "S -1.91 -1.11 1.83", "W -3.20 -0.06 0.02", "W 3.20 -0.06 0.02", "W -1.65 -2.75 0.02", "W 1.55 2.80 0.02", "W -1.56 2.80 0.02", "W 1.64 -2.75 0.02", "S 3.14 1.81 1.54", "S -3.15 1.81 1.55", "S 0.00 -3.63 1.55", "S 3.14 1.81 -1.51", "S -3.15 1.81 -1.51", "S 0.00 -3.63 -1.51"]}], "lowest_neutral_shapes_of_the_search": [{"method": "r²SCAN+rVV10, roughly, in the small cell", "above_the_lowest_eV": 0.0, "net_spin_μB": 2, "structure": "One W lies 1.11 Å along the normal from a site of W, with 3 S at 2.25 Å, 1 Ti at 2.38 Å and 6 W at 3.38 Å. From it, that site's other neighbours are 3 S at 3.65 Å. One Ti lies 1.27 Å along the normal from a site of W, with 3 S at 2.26 Å and 7 W at 2.38 and 3.44 (×6) Å."}, {"method": "r²SCAN+rVV10, roughly, in the small cell", "above_the_lowest_eV": 0.78, "net_spin_μB": 0, "structure": "One W lies 0.55 Å along the normal and 0.84 Å sideways from a site of W, with 6 S at 2.29 (×2), 2.48, 2.54, 2.72 and 3.01 Å, 1 Ti at 2.42 Å and 4 W at 2.67 (×2) and 3.38 (×2) Å. One S lies 0.64 Å outwards and 0.76 Å sideways from a site of S, with 1 Ti at 2.20 Å and 2 W at 2.51 and 2.73 Å. One Ti lies 0.32 Å inwards and 1.20 Å sideways from a site of S, with 5 S at 2.20, 2.30, 2.45, 2.47 and 3.11 Å and 5 W at 2.42, 2.73, 3.08, 3.25 and 3.81 Å. Those two sites are 2.41 Å apart. The sheet bends by 0.2 Å across the cell."}, {"method": "r²SCAN+rVV10, roughly, in the small cell", "above_the_lowest_eV": 1.45, "net_spin_μB": 0, "structure": "One Ti lies in the sheet's middle plane, in a hollow, with 6 W at 2.30 (×3) and 3.70 (×3) Å and 6 S at 2.41 Å. Of the host's atoms, these have drawn together: W–W from 3.17 to 2.79 Å, W–W from 3.17 to 2.80 Å, W–W from 3.17 to 2.81 Å (×2) and W–W from 3.17 to 2.82 Å (×2)."}, {"method": "r²SCAN+rVV10, roughly, in the small cell", "above_the_lowest_eV": 1.58, "net_spin_μB": 0, "structure": "One W lies in the sheet's middle plane, in a hollow, with 1 Ti at 2.31 Å, 5 W at 2.39 (×2), 3.66, 3.68 and 3.79 Å and 6 S at 2.40 (×4) and 2.46 (×2) Å. One Ti lies 0.61 Å sideways from a site of W, with 6 S at 2.25 (×2), 2.70 (×2) and 2.83 (×2) Å and 5 W at 2.31, 2.70, 2.77, 3.19 and 3.34 Å. Of the host's atoms, these have drawn together: W–W from 3.17 to 2.77 Å, W–W from 3.17 to 2.78 Å, W–W from 3.17 to 2.80 Å and W–W from 3.17 to 2.81 Å."}], "the_same_neutral_atoms_as_another_defect": {"lower_by_eV": {"HSE06": 2.06, "r²SCAN+rVV10": 2.02}, "method": "HSE06", "net_spin_μB": 0, "structure": "One S lies 2.00 Å outwards and 0.67 Å sideways from a site of S, with 1 Ti at 2.08 Å. From it, that site's other neighbours are 3 W at 3.66 and 4.25 (×2) Å. One Ti lies 0.59 Å outwards and 0.86 Å sideways from a site of S, with 3 S at 2.08 and 2.49 (×2) Å and 4 W at 2.73 (×2), 3.32 and 3.50 Å."}, "run_times": ["r²SCAN+rVV10 single point in our DFT code (48 atoms): 13 s on 4 vCPUs (AMD EPYC).", "r²SCAN+rVV10 rough relaxations of the search, up to eight in turn, in our DFT code, 17 runs (49 atoms): 94 to 2,336 s each on 4 vCPUs (AMD EPYC, Intel Xeon).", "relaxations with a learned potential, and not DFT (49 atoms): 3 s on one shared H100.", "relaxations with the learned potential PET-MAD, and not DFT (49 atoms): 160 s on 16 vCPUs (AMD EPYC).", "r²SCAN+rVV10 single point in our DFT code, 7 runs (108 to 109 atoms): 21 to 93 s each on 16 vCPUs (AMD EPYC, Intel Xeon).", "r²SCAN+rVV10 relaxation in our DFT code, 9 runs (109 atoms): 73 to 344 s each on 16 vCPUs (AMD EPYC, Intel Xeon).", "HSE06 single point in our DFT code (108 atoms): 15 s on one H200.", "HSE06 relaxation in our DFT code, 9 runs (109 atoms): 15 to 65 s each on one H200.", "HSE06 relaxation in our DFT code, 5 runs (109 atoms): 159 to 411 s each on 16 vCPUs (AMD EPYC).", "r²SCAN+rVV10 search for a lower electronic state in our DFT code, 7 runs (109 atoms): 225 to 1,092 s each on 16 vCPUs (AMD EPYC, Intel Xeon).", "HSE06 search for a lower electronic state in our DFT code, 5 runs (109 atoms): 29 to 62 s each on one H200.", "HSE06 search for a lower electronic state in our DFT code (109 atoms): 41 s on one H100.", "screened hybrid single point in our DFT code (108 atoms): 20 s on one H200.", "screened hybrid single point with a search for a lower electronic state in our DFT code, 2 runs (109 atoms): 34 to 43 s each on one H100.", "rev-vdW-DF2 single point in our DFT code (108 atoms): 19 s on 16 vCPUs (AMD EPYC).", "rev-vdW-DF2 relaxation with a search for a lower electronic state in our DFT code, 5 runs (109 atoms): 72 to 228 s each on 16 vCPUs (AMD EPYC, Intel Xeon).", "r²SCAN+rVV10 spin–orbit single point in our DFT code (108 atoms): 9 s on one H200.", "r²SCAN+rVV10 spin–orbit single point with a search for a lower electronic state in our DFT code (109 atoms): 17 s on one H100.", "screened hybrid single point with a search for a lower electronic state in our DFT code, 3 runs (109 atoms): 78 to 81 s each on one H200.", "r²SCAN+rVV10 spin–orbit single point with a search for a lower electronic state in our DFT code, 4 runs (109 atoms): 21 to 34 s each on one H200."]}